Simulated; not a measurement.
{"formula": "ZrIr3", "space_group": "P6_3/mmc", "property": "optical response and colour of a metal", "method": {"name": "r²SCAN", "program": "dft", "known_error": "In our tests on 21 metals, its reflectance near 633 nm missed the measured one by 4 percentage points in the median, but by 19 to 28 in copper, TiN and AuAl₂, and in an earlier test by 38 in VN."}, "notes": ["The spectrum is that of independent particles, without local fields or spin–orbit coupling. The free electrons' damping isn't calculated, but taken as 0.1 eV. The transitions between bands are smeared by 0.1 eV, and their lifetimes, which would smooth peaks and dips, are left out.", "A reflectance is a flat surface's at normal incidence, and the colour is that of its mirror reflection in daylight. They and ε are means over polarisations. The film is free-standing and has that mean ε, and the sunlight is AM1.5G. The sphere is far smaller than the wavelength, and a value for a range is a mean over photon energy. The dip is the lowest clear local minimum from 390 to 750 nm, and its place is only rough.", "The lowest plasmon is taken as the first energy at which ε₁ rises through zero with an ε₂ under 2, or under 5 if that zero is sharp. The strongest peak of energy loss can lie far higher. Over 8 eV ε₁ often grazes zero, so the plasmon can be many eV wide, and another zero could have counted. Its energy hasn't been tested against measurement."], "structure": {"cell": {"a": 5.635, "c": 4.535}, "sites": [["Zr", "2c", "1/3", "2/3", 0.25], ["Ir", "6h", 0.8385, 0.677, 0.25]], "relaxed_in": "r²SCAN", "starting_structure": "a calculated one from the Alexandria database"}, "values": {"unscreened_plasma_energy_of_free_electrons_eV": 5.36, "least_unscreened_plasma_energy_over_polarisations_eV": 5.21, "polarisation_of_plasmon_and_onset": "none, as they are those of the mean ε", "lowest_plasmon_eV": 13.36, "interband_onset_eV": null, "reflectance_percent": {"450 nm": 54, "550 nm": 54, "633 nm": 55, "650 nm": 54}, "permittivity_at_633_nm": {"ε1": 9.0, "ε2": 27}, "dip_in_reflectance": {"wavelength_nm": 500, "reflectance_percent": 50}, "interband_ε2": {"0.5 eV": 70, "0.75 eV": 46, "1 eV": 33, "1.25 eV": 28, "1.5 eV": 27, "2 eV": 28, "3 eV": 24, "5 eV": 14}, "colour_CIELAB": {"L*": 79, "a*": 3, "b*": 1, "C*": 3}, "sunlight_absorbed_by_an_opaque_piece_percent": 40, "daylight_through_a_10_nm_film_percent": 18, "width_of_hyperbolic_range_eV": 0.0, "absorption_of_a_small_sphere_in_water_um2_per_um3": {"400 to 700 nm": 9.2, "700 to 1350 nm": 4.7}, "mean_interband_ε2_from_800_to_2500_nm": 39}, "ground_state": {"method": "r²SCAN", "program": "dft", "energy_above_hull_meV_per_atom": 58, "magnetic_order": "none"}, "notes_on_the_results": {"notes": ["The free electrons' plasma energy is 5.36 eV (5.2 across c and 5.6 along c). The mean ε₁ first rises through zero at 1.27 eV, but with an ε₂ of 30 that is too damped to count as a plasmon. The lowest zero that is sharp, or has little loss, is the plasmon at 13.36 eV.", "Up to 8 eV, the mean ε₂ of the transitions between bands has a local peak of 27 at 3.8 eV. It is already over 1 at 0.3 eV, the lowest energy that is looked at, so no onset is given. A clear window, in which it stays under 1 just above the plasmon, is looked for only where the plasmon lies under 5 eV.", "At 633 nm, depending on the polarisation, it reflects 55% across c and 53% along c, a contrast of 2 points.", "The absorption of a small sphere of it in water has no strong, clear peak between 0.5 and 5 eV, but rises to 33 μm² per μm³ by 5 eV. The sphere's plasmon needs ε₁ near −3.5 and a small ε₂.", "From 1.13 eV to 1.76 eV, ε₁ is negative for one polarisation and positive for another, and that is the widest of several such stretches. But to count as hyperbolic it has to be larger in size than ε₂ in both, and no such range is 0.05 eV wide. Within that stretch it comes nearest at 1.61 eV, where ε is 7.0 + 25i across c and −7.1 + 25i along c.", "The remaining notes are on the crystal's structure and ground state.", "The crystal lies 58 meV per atom above another structure of this formula, a measured one (COD 1523584) in space group Pm-3m."]}, "run_times": {"this_property": ["r²SCAN single point with independent-particle optics (8 atoms, 640 k-points, 144 bands, k·p interpolation between the k-points): 86 s on 4 vCPUs (Intel Xeon)."]}}